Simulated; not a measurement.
{"formula": "Mn6GaGe", "space_group": "P-6m2", "property": "relaxed structure and formation energy", "method": {"name": "r²SCAN", "program": "dft", "known_error": "On magnetic metals in our tests, it missed measured formation enthalpies by 0.08 eV per atom and volumes by 2% on average. Its competing phases and elements may have used one too. Put on one zero, their energies agreed within 0.13 meV per atom in nine of ten, but about one magnetic run in fifty ended in another state."}, "notes": ["A learned potential took the relaxation's first steps, and DFT finished it. No distortion of lower symmetry was looked for, except any that an order of spins or orbitals brings, so the crystal may be unstable against one.", "The hull is built from a list of measured and predicted phases of these elements, in the same method. Most of those were relaxed by a learned potential and then loosely by DFT, which in a few left the potential's cell as it was.", "In our tests the cohesive energies of 22 transition metals missed by 0.4 eV per atom on average, and a compound carries its elements' errors in proportion.", "The states at the Fermi level are averaged over about 0.1 eV.", "A label such as Mn1 counts that element's sites, in the structure's order.", "Our list of phases has no other structure of this formula, so none was compared.", "The relaxed crystal is itself among the listed phases, one from the Materials Project.", "r²SCAN can give a metal moments that are too large, or that the real one lacks, and can choose the wrong order.", "r²SCAN's large moments on Mn made several metals' volumes over 5% too large in our tests."], "caution": "Some of these results are doubtful; see the notes after them.", "values": {"formation_energy_eV_per_atom": -0.132, "energy_above_hull_meV_per_atom": 31, "cohesive_energy_eV_per_atom": 3.39, "band_gap_eV": 0.0, "states_at_fermi_level_per_eV_per_atom": 0.63, "unenhanced_sommerfeld_coefficient_mJ_per_K2_per_mol_of_atoms": 1.49, "density_g_per_cm3": 7.09, "volume_Å3_per_atom": 13.82, "magnetic_order": "ferrimagnetic", "kind_of_order_is_decided_in_this_method": true, "net_moment_μB_per_formula_unit": 5.78, "dimensions_of_bonding": 3, "is_polar": false, "nearest_neighbours_Å": {"Mn–Mn": 2.68, "Mn–Ga": 2.69, "Mn–Ge": 2.69}, "neighbours": {"Mn1": "8 Mn (2 at 2.68, 4 at 2.69 and 2 at 2.70 Å), 2 Ga at 2.69 Å and 2 Ge at 2.70 Å [anticuboctahedron]", "Mn2": "8 Mn (6 at 2.69 and 2 at 2.70 Å), 2 Ga at 2.69 Å and 2 Ge at 2.69 Å [anticuboctahedron]", "Ga": "12 Mn at 2.69 Å [anticuboctahedron]", "Ge": "12 Mn (6 at 2.69 and 6 at 2.70 Å) [anticuboctahedron]"}, "shortest_distances_of_other_pairs_Å": {"Ga–Ge": 3.81}, "lowest_mixture_of_other_formulas": [{"formula": "Mn3Ga", "space_group": "I4/mmm", "share_of_atoms": 0.5, "formation_energy_eV_per_atom": -0.172, "structure_is_from": "the Materials Project"}, {"formula": "Mn5Ge2", "space_group": "Ibam", "share_of_atoms": 0.292, "formation_energy_eV_per_atom": -0.169, "structure_is_from": "the Materials Project"}, {"formula": "Mn4Ge", "space_group": "I4/m", "share_of_atoms": 0.208, "formation_energy_eV_per_atom": -0.132, "structure_is_from": "our own calculations"}], "energy_above_that_mixture_meV_per_atom": 31}, "structure": {"cell": {"a": 5.385, "c": 4.401}, "sites": [["Mn", "3j", 0.5006, 0.4994, 0], ["Mn", "3k", 0.8337, 0.1663, 0.5], ["Ga", "1a", 0, 0, 0], ["Ge", "1d", "1/3", "2/3", 0.5]], "relaxed_in": "r²SCAN", "before_relaxation": {"source": "a calculated one from the Materials Project", "space_group": "P-6m2", "cell": {"a": 5.169, "c": 4.174}, "sites": [["Mn", "3j", 0.5074, 0.4926, 0], ["Mn", "3k", 0.8285, 0.1715, 0.5], ["Ga", "1a", 0, 0, 0], ["Ge", "1d", "1/3", "2/3", 0.5]]}}, "notes_on_the_results": {"notes": ["The formation energy is relative to antiferromagnetic δ-Mn (lower in r²SCAN than its usual form), α-Ga and diamond Ge.", "A non-collinear magnetic order, of which none was calculated, is likely to be lower.", "In its magnetic order, a distortion strains the crystal by up to 0.5% and shifts atoms by up to 0.09 Å, which is averaged out in the structure that is given."]}, "run_times": {"relaxation_and_ground_state": ["The learned potential PET-OMat, first guess at the structure, which DFT may not use (8 atoms): 8 s on 4 vCPUs (Intel Xeon).", "r²SCAN single point, 13 runs (spin-polarised): from 8 s (8 atoms, 441 k-points, light settings) to 83 s (16 atoms, 288 k-points, light settings) on 4 vCPUs, summing to 6.1 min.", "r²SCAN single point, 9 runs (spin-polarised): from 7 s (16 atoms, 245 k-points, light settings) to 38 s (16 atoms, 288 k-points, light settings) on 16 vCPUs, summing to 2.8 min.", "r²SCAN single point (16 atoms, 245 k-points, spin-polarised, light settings): 3 s on one H100 GPU.", "r²SCAN relaxation, 2 runs (8 atoms, spin-polarised): 86 s (441 k-points, 4 steps) and 1.9 min (576 k-points, 10 steps) on 4 vCPUs.", "r²SCAN relaxation, 2 runs (spin-polarised, 8 steps): 49 s (8 atoms, 441 k-points) and 51 s (16 atoms, 180 k-points) on 16 vCPUs.", "r²SCAN single point with band energies (8 atoms, 1,100 k-points, bands at 317 k-points, spin-polarised): 1.8 min on 16 vCPUs (Intel Xeon).", "Together these used 2.3 vCPU-hours and 3 s of an H100."]}}